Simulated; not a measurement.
{"capacitor": "A film of wurtzite Al₀.₆₇Sc₀.₃₃N (0001), 8 cation planes thick, at the polar bulk's lattice, between N-ended TaN(111) electrodes", "model": "It's a periodic stack at 0 K, which starts as one domain with abrupt, coherent interfaces, though the search may move their outermost anions. One slab of the electrode joins the film's top to the next image's bottom, which shorts the capacitor. The cell's area is 27.6 Å², each plane has 3 of the film's cations, and the electrodes are strained onto it. The alloy is one ordered arrangement, with the same composition in every layer, and its rarer cations in zigzag chains of neighbours across the film, so its gap can differ from a random alloy's. Unless a change is named, the film starts stoichiometric, in whole bilayers. Polarisation is counted from the flat, layered form's, so it points to the metal-polar face.", "method": "Plane-wave PAW DFT in VASP 6.6.1 at 520 eV, with 6 irreducible k-points, Gaussian smearing of 0.15 eV and no spin. For each face the learned potential PET-MAD proposed structures, from a basin-hopping search of the registry and the outermost atoms' places, at one orientation of the electrode. Where it found several low ones, they were ranked by three DFT steps each, in a film of 6 cation planes whose middle was held as in the bulk. The whole stack's atoms and its third cell vector were then relaxed in r²SCAN+rVV10, with PET-MAD proposing the steps. Every other method is a single point on that structure. A barrier is the distance from the Fermi level to the film's band edge, extrapolated to its outermost cations along the straight line of the electrostatic potential at its middle's atoms, whose slope is the field. In a polar (001) fluorite that line is fitted with a tail from each face, which falls to 31% a plane, so its field is the one that the middle would have without the faces' distortions. r²SCAN+rVV10's edges are those of a crystal that repeats the film's middle, on a Γ-centred mesh and without spin–orbit coupling. Each other method's edges are those, moved by its difference from r²SCAN+rVV10 in the bulk. r²SCAN+rVV10, PBEsol, LDA and RPBE, whose gaps are too small, are each self-consistent in the whole stack, as is TASK, whose gap is wider. The values with HSE06's edges keep r²SCAN+rVV10's potential and Fermi level in the stack. The polarisation is the Berry phase of the crystal that repeats the middle, and the displacement field adds the electrons' response to the film's field, by PBEsol's optical permittivity. A layer's offset is null where it lacks a fifth or more of the bulk's anions. A contact is a pair within 1.2 times the sum of its covalent radii, and isn't a bond where anions lie between two metals.", "known_errors": "These ideal interfaces miss our marks against measured ones, which are rough, oxidised and full of defects. Our 52 barriers with HSE06's edges are a mean of 0.6 eV (28%) off, counting three that we couldn't calculate as wholly wrong, and their changes between electrodes 0.47 eV (94%), with 71% of signs right. In GaN the Fermi level always came out too near the valence band, by up to 1.2 eV. In our own tests, HSE06 in the whole stack differed from its edges alone by a mean of 0.15 eV, and by up to 0.7 (25%). An electrode twice as thick moved two stacks' barriers by up to 0.07 eV (3%), and Quantum ESPRESSO matched VASP's PBEsol barriers to a mean of 0.01 eV (under 1%). The barriers' changes on switching also miss our mark. Eight are a mean of 0.7 eV (130%) from measured ones, which is worse than guessing no change. SrRuO₃'s screening length on BaTiO₃ is 2.1 and 3.4 times two measured ones. An electrode twice as thick moved two stacks' changes by 0.05 eV (14 and 10%). Faces of nearly the same energy can have very different barriers, and the search can miss a lower one. Between HfO₂, Hf₀.₅Zr₀.₅O₂ and ZrO₂ on one electrode, beyond the usual shift between those films, 30% of the barriers differed by over 0.25 eV (14% of their mean), and the worst by 2.5 eV, which can reverse the change on switching. So such a difference may come from the face that was found, and not from the film or electrode.", "doubts": ["The electrode is strained by up to 5.4%."], "the_film's_bulk": {"lattice": "stress-free", "atoms_in_its_cell": 12, "that_cell's_r²SCAN+rVV10_edges_A": [5.636, 5.657, 4.96], "angles_deg": [90.0, 90.0, 119.9], "gaps_eV": {"r²SCAN+rVV10": 3.28, "PBEsol": 2.8, "LDA": 2.75, "RPBE": 2.94, "TASK": 3.93, "HSE06": 4.2}, "the_polar_phase's_r²SCAN+rVV10_polarisation_across_the_film_uC_per_cm2": 106.3, "its_PBEsol_optical_permittivity": 5.7}, "the_electrodes": {"crystal": "rock-salt TaN", "face": "N-ended TaN(111)", "r²SCAN+rVV10_bulk_a_b_c_A": [4.387, 4.387, 4.387], "principal_strains_to_fit_the_film_percent": [5.4, 4.9], "atomic_planes": 7, "atoms_in_its_first_plane": {"N": 3}}, "on_switching": {"about": "The downward state is the upward one inverted. Each polarity has its own lowest interfaces, so these include any change in their bonding or registry, which a real electrode may not follow. The effective screening length is ε₀ times the barrier's change over the displacement field's, and is negative where that bonding outweighs the imperfect screening.", "either_electrode": {"electron_barrier_with_the_polarisation_pointing_away_less_towards_it_eV": {"the_methods_agree_in_sign": "too close to tell"}}}, "polarised_upwards": {"outcome": "It stays polar, with 101% of the bulk's polarisation across its middle.", "between_the_outermost_cation_planes_A": 17.35, "barriers_at_the_bottom_and_top_eV": {"HSE06's edges on r²SCAN+rVV10's line-up": {"for_electrons": [1.67, 1.63], "for_holes": [2.58, 2.62]}, "r²SCAN+rVV10": {"for_electrons": [1.34, 1.29], "for_holes": [2.0, 2.05]}, "PBEsol": {"for_electrons": [1.13, 1.07], "for_holes": [1.72, 1.78]}, "LDA": {"for_electrons": [1.12, 1.05], "for_holes": [1.68, 1.75]}, "RPBE": {"for_electrons": [1.21, 1.14], "for_holes": [1.79, 1.85]}, "TASK": {"for_electrons": [1.64, 1.65], "for_holes": [2.34, 2.33]}, "PBEsol_on_a_finer_k-mesh": {"for_electrons": [1.15, 1.09], "for_holes": [1.7, 1.76]}}, "upward_field_in_the_film_MV_per_cm": {"TASK": 0.0}, "r²SCAN+rVV10_in_the_middle": {"upward_polarisation_of_its_structure_at_no_field_uC_per_cm2": 107.1, "upward_displacement_field_uC_per_cm2": 106.9, "strain_across_the_film_percent": 0.1}, "r²SCAN+rVV10_cation_planes_from_the_bottom": {"height_A": [0.0, 2.46, 4.96, 7.44, 9.92, 12.4, 14.87, 17.35], "cations'_offset_above_their_layer's_anions_A": [0.44, 0.51, 0.51, 0.51, 0.51, 0.51, 0.49, 0.51], "that_offset_in_the_bulk_A": [0.5, 0.5, 0.5, 0.5, 0.5, 0.5, 0.5, 0.5], "states_at_the_Fermi_level_per_eV_and_cation": [0.0078, 0.00062, 5.9e-05, 8.9e-06, 3.4e-05, 0.00019, 0.0012, 0.012], "cations'_mean_Bader_charge_e": [2.23, 2.23, 2.23, 2.23, 2.23, 2.23, 2.23, 2.24]}, "r²SCAN+rVV10_interfaces": {"bottom": {"outermost_cations_to_the_electrode's_first_plane_A": 2.79, "that_plane's_buckling_A": 0.28, "outermost_non-metals'_heights_beyond_those_cations_A": {"N": [0.02, 0.65, 0.67]}, "contacts_from_the_film_to_the_electrode": [{"pair": "N–Ta", "per_nm2": 7.2, "shortest_and_mean_A": [1.96, 1.96]}, {"pair": "Sc–N", "per_nm2": 3.6, "shortest_and_mean_A": [2.49, 2.49]}, {"pair": "Sc–Ta", "per_nm2": 7.2, "shortest_and_mean_A": [3.18, 3.19]}, {"pair": "Al–Ta", "per_nm2": 14.5, "shortest_and_mean_A": [3.21, 3.25]}], "Bader_charge_of_the_electrode's_nearer_half_e_per_nm2": 1.47, "outermost_non-metals'_mean_Bader_charges_e": {"N": -2.01}, "search": "Of 192 structures relaxed on PET-MAD, no other was distinct and low enough to try in DFT."}, "top": {"outermost_cations_to_the_electrode's_first_plane_A": 1.98, "that_plane's_buckling_A": 0.08, "outermost_non-metals'_heights_beyond_those_cations_A": {"N": [-0.52, -0.52, -0.48]}, "contacts_from_the_film_to_the_electrode": [{"pair": "Al–N", "per_nm2": 7.2, "shortest_and_mean_A": [1.92, 1.92]}, {"pair": "Sc–N", "per_nm2": 3.6, "shortest_and_mean_A": [2.12, 2.12]}, {"pair": "Al–Ta", "per_nm2": 10.9, "shortest_and_mean_A": [3.32, 3.39]}, {"pair": "Sc–Ta", "per_nm2": 10.9, "shortest_and_mean_A": [3.52, 3.62]}], "Bader_charge_of_the_electrode's_nearer_half_e_per_nm2": -4.09, "outermost_non-metals'_mean_Bader_charges_e": {"N": -2.22}, "search": "PET-MAD relaxed 192 structures, and DFT tried 2. In J/m² over the chosen one they had 0.00, 0.00 in r²SCAN+rVV10, roughly, and 0.00, 0.00 on PET-MAD."}}, "r²SCAN+rVV10_structure": {"formula": "N36Sc8Al16Ta9", "cell_A": [[5.636, 0.0, 0.0], [-2.818, 4.905, 0.0], [-0.639, 1.461, 29.006]], "atoms_x_y_z_A": "N 3.45 0.00 -5.23; N 3.56 3.32 -5.13; N 0.70 1.54 -4.99; Ta -1.11 4.88 -4.10; N 2.71 1.50 -2.88; N -0.12 3.34 -2.88; Ta 4.62 1.63 -2.63; N 2.83 4.85 -2.60; Ta 1.79 3.19 -2.60; N 4.59 1.77 -0.67; N 1.76 3.04 -0.65; Sc 2.84 4.86 -0.11; N -0.80 4.86 -0.02; Al 2.82 1.59 0.05; Al 0.00 3.21 0.06; N 0.16 3.01 1.90; N 2.98 1.80 1.90; N 2.67 4.86 2.06; Sc -0.84 4.86 2.32; Al -0.91 1.62 2.53; Al 1.91 3.18 2.53; N -0.98 1.73 4.40; N 1.84 3.08 4.40; N -0.74 4.86 4.55; Sc 2.82 4.85 4.90; Al 0.06 3.18 4.99; Al 2.88 1.62 4.99; N 0.14 3.08 6.87; N 2.95 1.73 6.87; N 2.73 4.86 7.06; Sc -0.82 4.86 7.39; Al -0.90 1.63 7.47; Al 1.92 3.18 7.47; N -0.98 1.73 9.35; N 1.84 3.08 9.35; N -0.75 4.86 9.55; Sc 2.80 4.86 9.87; Al 0.06 3.18 9.95; Al 2.88 1.63 9.95; N 0.14 3.07 11.82; N 2.96 1.73 11.82; N 2.72 4.86 12.05; Sc -0.81 4.86 12.35; Al -0.91 1.65 12.43; Al 1.91 3.16 12.43; N -0.99 1.76 14.31; N 1.82 3.05 14.31; N -0.73 4.86 14.52; Sc 2.79 4.86 14.75; Al 0.06 3.17 14.93; Al 2.88 1.64 14.93; N 0.13 3.06 16.83; N 2.94 1.75 16.83; N 2.68 4.86 16.86; Sc -0.88 4.85 17.26; Al -0.90 1.60 17.38; Al 1.92 3.22 17.39; N 4.70 1.59 19.30; N 1.93 3.22 19.31; N -0.94 4.86 19.38; Ta -0.02 0.07 20.19; Ta 2.68 1.65 20.36; Ta 0.03 3.20 20.47; N 1.01 4.85 21.49; N 3.73 3.23 21.53; N 0.97 1.40 21.59; Ta 4.72 1.49 22.69; Ta 1.95 3.24 22.81; Ta -0.71 4.48 22.84"}}, "notes_on_the_results": {"doubts": ["In this stack, the bottom electrode's plane 2, counted from the film, rearranged, with atoms 0.7 Å (rms) from its crystal's sites."]}, "run_times": ["r²SCAN+rVV10 relaxation of the film's bulk crystal in VASP (12 atoms): 1,844 s on 32 vCPUs (AMD EPYC).", "r²SCAN+rVV10, PBEsol, LDA, RPBE, TASK band edges of the film's bulk crystal in VASP (12 atoms): 82 s on 32 vCPUs (Intel Xeon).", "HSE06 band edges of the film's bulk crystal in VASP (12 atoms): 927 s on 32 vCPUs (AMD EPYC).", "r²SCAN+rVV10 Berry phases and PBEsol optical permittivity of the film's bulk crystal in VASP (12 atoms): 672 s on 32 vCPUs (AMD EPYC).", "r²SCAN+rVV10 relaxation of an electrode's bulk crystal in VASP (8 atoms): 528 s on 16 vCPUs (AMD EPYC).", "search for an interface's structure with the learned potential PET-MAD, 2 runs (45 atoms): 140 to 224 s each on 32 vCPUs (AMD EPYC, Intel Xeon).", "first relaxation of a capacitor with the learned potential PET-MAD, 3 runs (57 to 69 atoms): 16 to 18 s each on 8 vCPUs (AMD EPYC, Intel Xeon).", "r²SCAN+rVV10 relaxation of a capacitor in VASP, with steps from PET-MAD, 3 runs (57 to 69 atoms): 685 to 2,688 s each on 32 vCPUs (AMD EPYC, Intel Xeon).", "r²SCAN+rVV10 single point of a capacitor in VASP, with Bader charges by critic2 (69 atoms): 392 s on 32 vCPUs (AMD EPYC).", "PBEsol, LDA, RPBE single points of a capacitor in VASP (69 atoms): 345 s on 32 vCPUs (Intel Xeon).", "PBEsol single point of a capacitor in VASP (69 atoms): 463 s on 32 vCPUs (AMD EPYC).", "r²SCAN+rVV10 single point of a capacitor with spin in VASP (69 atoms): 671 s on 32 vCPUs (AMD EPYC).", "TASK single point of a capacitor in VASP (69 atoms): 506 s on 32 vCPUs (AMD EPYC).", "r²SCAN+rVV10 band edges and Berry phase of a crystal that repeats the film's middle in VASP (12 atoms): 105 s on 32 vCPUs (Intel Xeon)."]}